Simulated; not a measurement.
{"formula": "ZnFe2O4", "space_group": "Fd-3m", "property": "infrared spectrum", "method": {"name": "r²SCAN+U (U = 2.5 eV on Fe), from the harmonic vibrations at Γ and the Born charges, with those charges from Berry phases, and with the electronic permittivity in HSE06", "program": "dft", "known_error": "In our tests of r²SCAN on 200 measured infrared and Raman lines of 41 crystals, half of the frequencies were within 1.6% and nine in ten within 7%, soft ones worst, but no intensity was compared with a measurement; none of those tests was on a magnet."}, "notes": ["In our tests HSE06's electronic permittivity was 5% below the measured one in MnO, and 7 to 25% below PBEsol+U's in four oxides.", "By symmetry, the optical modes are A1g + Eg + 3T2g, seen in Raman spectra alone; 4T1u, seen in infrared spectra alone; and 2A2u + 2Eu + T1g + 2T2u, seen in neither.", "The magnetic order has less symmetry than the atoms, and the modes are averaged over its domains, so any splitting that it causes is left out.", "The lines are at their harmonic, transverse frequencies. Stability away from Γ wasn't calculated. Intensities are areas, averaged over directions and for a mole of the formula as it's written. A relative one has the largest as 100, and is null where symmetry forbids the line. Only the main shares of the kinetic energy are given. A line with no motion named may still stretch bonds.", "The remaining notes are on the crystal's structure and ground state.", "In our tests on oxides, the gap in r²SCAN with a U missed measured ones by 0.5 eV on average, and was about as often too wide as too narrow.", "r²SCAN+U can choose the wrong magnetic order, or give one to a crystal that really has none."], "structure": {"origin_choice": 2, "cell": {"a": 8.449}, "sites": [["Zn", "8a", 0.125, 0.125, 0.125], ["Fe", "16d", 0.5, 0.5, 0.5], ["O", "32e", 0.26, 0.26, 0.26]], "relaxed_in": "r²SCAN+U (U = 2.5 eV on Fe)", "starting_structure": "a measured one from the Crystallography Open Database"}, "values": {"infrared_active_lines": 4, "strongest_line_cm-1": 319, "its_intensity_km_per_mol": 2711, "total_intensity_km_per_mol": 5549, "highest_polar_longitudinal_frequency_cm-1": 641, "lines": [{"frequency_cm-1": 125, "symmetry": "T2u", "relative_intensity": null, "raman_active": false, "kinetic_energy": "Fe 92%"}, {"frequency_cm-1": 168, "symmetry": "T1u", "relative_intensity": 0, "raman_active": false, "kinetic_energy": "Zn 53%, Fe 37%"}, {"frequency_cm-1": 176, "symmetry": "T2g", "relative_intensity": null, "raman_active": true, "kinetic_energy": "Zn 95%"}, {"frequency_cm-1": 217, "symmetry": "Eu", "relative_intensity": null, "raman_active": false, "kinetic_energy": "Fe 99%"}, {"frequency_cm-1": 319, "symmetry": "T1u", "relative_intensity": 100, "raman_active": false, "kinetic_energy": "Fe 56%, O 30%"}, {"frequency_cm-1": 331, "symmetry": "T1g", "relative_intensity": null, "raman_active": false, "kinetic_energy": "O 100%", "motion": "stretches Fe–O"}, {"frequency_cm-1": 357, "symmetry": "T1u", "relative_intensity": 79, "raman_active": false, "kinetic_energy": "O 49%, Fe 47%", "motion": "stretches Fe–O"}, {"frequency_cm-1": 357, "symmetry": "Eg", "relative_intensity": null, "raman_active": true, "kinetic_energy": "O 100%", "motion": "stretches Fe–O"}, {"frequency_cm-1": 370, "symmetry": "T2u", "relative_intensity": null, "raman_active": false, "kinetic_energy": "O 92%", "motion": "stretches Fe–O"}, {"frequency_cm-1": 419, "symmetry": "A2u", "relative_intensity": null, "raman_active": false, "kinetic_energy": "Fe 95%"}, {"frequency_cm-1": 448, "symmetry": "T2g", "relative_intensity": null, "raman_active": true, "kinetic_energy": "O 95%"}, {"frequency_cm-1": 484, "symmetry": "Eu", "relative_intensity": null, "raman_active": false, "kinetic_energy": "O 99%", "motion": "stretches Fe–O"}, {"frequency_cm-1": 523, "symmetry": "T1u", "relative_intensity": 25, "raman_active": false, "kinetic_energy": "O 84%", "motion": "stretches Fe–O and Zn–O"}, {"frequency_cm-1": 573, "symmetry": "T2g", "relative_intensity": null, "raman_active": true, "kinetic_energy": "O 99%", "motion": "stretches Fe–O"}, {"frequency_cm-1": 638, "symmetry": "A2u", "relative_intensity": null, "raman_active": false, "kinetic_energy": "O 95%", "motion": "stretches Fe–O and Zn–O"}, {"frequency_cm-1": 662, "symmetry": "A1g", "relative_intensity": null, "raman_active": true, "kinetic_energy": "O 100%", "motion": "stretches Zn–O and Fe–O"}]}, "ground_state": {"method": "r²SCAN+U", "program": "dft", "energy_above_hull_meV_per_atom": 0, "magnetic_order": "antiferromagnetic"}, "notes_on_the_results": {"notes": ["The Born charges, as means over directions and each element's atoms, are 2.40 for Zn, 3.45 for Fe and −2.33 for O. A flat surface's strongest phonon polariton, at which the permittivity is −1, lies at 610 cm⁻¹."]}, "run_times": {"this_property": ["r²SCAN+U finite-difference Γ-point phonons with their ground state (28 atoms, 64 k-points, spin-polarised): 16 min on 16 vCPUs (Intel Xeon).", "r²SCAN+U single point with Berry-phase polarisation, 17 runs (28 atoms, 100 k-points, spin-polarised): 86 s to 6.3 min each on 16 vCPUs, summing to 51 min.", "HSE06 single point (28 atoms, 3×3×3 k-mesh, spin-polarised): 2.2 min on 16 vCPUs (AMD EPYC).", "HSE06 DFPT permittivity and Born charges with their ground state (28 atoms, 3×3×3 k-mesh, 144-point k-mesh for the field's response in a reduced basis, 2×2×2 k-mesh for the exact exchange in that response, spin-polarised): 1.8 h on 32 vCPUs (Intel Xeon).", "Together these used 75 vCPU-hours."]}}